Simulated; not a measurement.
{"subject": "A step of wet etching: the Ga–As bond of Ga(OH)₂(H₂O)–AsH₂, attacked in water by OH⁻, with no further water molecules", "context": "The cluster is a free molecule that stands for one site of GaAs, with no lattice to hold it. A metal starts with at most four neighbours here, fewer than it has in many solids, and so may react far more easily than its film. Its levels include its uptake of water, which is taken to be fast, so they aren't like for like with a nonmetal's. It can take up only the case's own few waters, which it shares with any second metal, so it may still have too few. The etchant is met in TMAH, KOH and ammonia baths. Clusters and etchants are crossed systematically, so this needn't be a workable etch, and one step's rate isn't a film's etch rate.", "cluster_smiles": "[OH][Ga:1]([OH])(<-[OH2])[AsH2:2]", "etchant_smiles": "[OH-:3]", "numbered_atoms": "1 is the centre, 2 leaves it, and 3 or an atom like it attacks. Protons on N, O, S and halogens are free to move, so the names are of the starting forms.", "total_charge": -1, "method": {"search": "A learned potential (OrbMol-v2), with a correction for the solvent that we fitted to DFT, searched at random for the complexes, intermediates and saddles, with protons passing directly or by way of the other molecules. It kept only paths on which the named etchant breaks the named bond, though a water may bind the centre too, and which leave the cluster's other bonds whole. So an attack by another of the molecules, on another bond or on a capping group may be faster. Most of that search ran on a quicker network that we taught to copy the potential, which then refined the lowest. A second search tried more of the waters on each metal, and other ways of sharing them and their protons, at the minima and saddles of the likelier paths, and a third did so again at those that then seemed to decide the barrier. DFT converged those that seemed clearly lower, and ωB97M-V chose among them. B3LYP-D4 binds each of a metal's ligands about 10 kJ/mol more weakly than ωB97M-V. That, and its liking for H₃O⁺, were then allowed for in choosing those forms, the paths and the side wells. All structures are closed shells, so no path by way of radicals, or of the solid's own electrons and holes, was searched.", "structures_and_vibrations": "B3LYP-D4 in PySCF, in a C-PCM continuum of water with SMD's radii (but at least 2 Å for metals), then converged the lowest candidates, followed each saddle downhill to both its ends by relaxations in short steps, and gave the vibrations, by differences of its forces. Its basis is def2-SVP on H to F, and def2-TZVP on heavier atoms without the main groups' f functions, with diffuse functions on N, chalcogens and halogens. Every structure, vibration and energy here is from DFT or beyond. ", "energies": "Final energies are single points by PySCF, in the def2-TZVPD basis with density fitting, in SMD's continuum of water at 25 °C, with SMD18's radii for Br and I and at least 2 Å for each metal. Elements past Kr have def2's scalar-relativistic core potentials, and there is no other relativity, no spin–orbit coupling and no counterpoise correction. The second continuum is C-PCM, with 1.2 times the van der Waals radii (1.32 Å for H, and at least 2.4 Å for metals) and no surface tensions. The values in a vacuum are on the same structures. There most ions with two or more negative charges don't bind their last electrons, which only the basis holds in. CCSD(T) is a composite estimate of its basis limit in a vacuum, with ωB97M-V's solvation energy added: Hartree–Fock in quadruple zeta, MP2's correlation extrapolated from triple and quadruple zeta (both by PySCF), and Psi4's DLPNO-CCSD(T) less its local MP2 in triple zeta, with its normal cut-offs, but for a tight one on pairs and looser ones on triples. The bases are jun-cc-pV(n+d)Z for H, B to F and Al to Cl, cc-pwCVnZ for the d block, and aug-cc-pwCVnZ less its highest diffuse shell for the heavier p block, with core potentials from Cu on. The d block's outer cores and the heavier p block's d shells are correlated, and other cores are frozen. On 14 small reactions of ours, the local approximation was 0.014 eV (0.6% of their mean size) from canonical CCSD(T) on average, and at most 0.04 eV (3%), and bound every complex a little too weakly.", "charges_and_bond_orders": "Charges, Wiberg's bond orders (both in intrinsic atomic orbitals) and frontier levels are ωB97M-V's in SMD. Atoms are numbered by their lines in that point's own structure, and angles are in degrees.", "free_energies": "A free energy adds to each method's energy the zero-point and thermal terms of a rigid rotor and harmonic oscillator, with Grimme's free-rotor entropy for soft modes, at 1 mol/L. Each state is the lowest arrangement that was found for it, with no symmetry number or entropy of conformers, so values are for one bond. Changes of conformer and of hydrogen bonds, the moves of protons away from an intermediate's centre or within the reactants' and products' complexes, and a metal's uptake of water are all taken to be fast.", "barriers_and_rates": "The barrier is the largest rise in free energy along the path, from the separate reactants, their complex, or any intermediate that is reached before that rise's top. B3LYP-D4, with estimated thermal terms, judges which minima off the path are so reached. But where such a minimum seemed deep enough to raise the barrier, and its way in lay within about 30 kJ/mol of that top, ωB97M-V at 25 °C settles it for all methods. Every method's barrier is along the path that is lowest by ωB97M-V, which needn't be its own lowest. Rates are Eyring's, with no tunnelling or recrossing. The continuum is that of pure water at 25 °C at every temperature, which is a rough stand-in for a hot or concentrated bath, and its own entropy is counted in the energy. Bringing molecules together costs a gas's entropy here, so a barrier from the separate reactants probably grows too fast with temperature, by roughly 15 kJ/mol in 100 K, and these rates give no reliable activation energy."}, "known_errors": "These calculations missed their check against measurements, in every method. On 31 measured rates of molecules in water, ωB97M-V's barriers are 13 kJ/mol (17%) off on average, which is over a hundredfold in rate. It orders 49 of 53 clearly different pairs of molecules' rates rightly, but its differences are about as far off as the measured ones are large. Against 19 etch rates of Si, Ge and their compounds, each taken as one site's barrier, it's 27 kJ/mol (30%) off, and orders only 16 of 21 clear pairs rightly, so it doesn't predict selectivities. Its 22 activation energies are 30 kJ/mol (51%) too low on average. No molecule tested an oxidation, fluoride's attack on Si, or any bond of Si or Ge but Si–O, and nothing tested HfO₂, ZrO₂, a low-k film or any III–V compound but AlN. For metals, ωB97M-V's barriers are 15 kJ/mol (29%) too low on average for eight exchanges on dissolved Al and Ga. Against nine etch rates of metals' oxides they are 44 (54%) too low, and order only 8 of 14 clear pairs rightly. The continuum alone hydrates a small ion too weakly, so with few waters the separate reactants lie too high, by tens of kJ/mol where there are none, and the levels above them are too low. The barrier can still be much higher, with so little water to carry a proton or hydrate the group that leaves. Water's own path also runs in such a bath, so a barrier above water's doesn't mean that this etchant slows the step. In our own tests, three new searches in place of the one, with an earlier and less thorough way of following them up, moved 102 barriers by 4 kJ/mol (6%) on average, 13 of them by over 10, and by at most 26. Converging and vibrating the structures again in a triple-zeta basis on every atom moved 21 smaller cases' barriers by 1.2 kJ/mol (1.4%) on average, and by at most 4. The forces leave out the grid's response. Adding it, on a finer grid, moved 34 structures' free energies by 0.3 kJ/mol on average (0.4% of a typical barrier), and by at most 3.", "separate_reactants": {"about": "The zero of every level is the cluster alone at 1 mol/L, and the etchant together with its waters at 1 mol/L, each in the continuum. Its metal has taken up no more water there, so the other levels include any that it then binds.", "cluster": {"centre": "Ga2", "centre's_charge": 1.08, "centre's_neighbours": [{"atoms": "Ga2–As5", "group": "AsH₂, which leaves", "length_ang": 2.428, "bond_order": 0.95, "charge": -0.14}, {"atoms": "Ga2–O1", "group": "OH", "length_ang": 1.856, "bond_order": 0.68, "charge": -0.94, "hydrogen_bonds_accepted": 0, "angle_from_the_leaving_atom": 122}, {"atoms": "Ga2–O3", "group": "OH₂", "length_ang": 2.097, "bond_order": 0.33, "charge": -0.68, "hydrogen_bonds_accepted": 0, "angle_from_the_leaving_atom": 106}, {"atoms": "Ga2–O4", "group": "OH", "length_ang": 1.854, "bond_order": 0.68, "charge": -0.94, "hydrogen_bonds_accepted": 0, "angle_from_the_leaving_atom": 123}], "highest_filled_eV": -8.891, "lowest_empty_eV": 0.555}, "etchant_with_its_waters": {"molecules": "OH⁻", "highest_filled_eV": -9.125}}, "mechanism": "hydrolysis, in which the metal's uptake of water isn't counted as a step of its own", "lowest_path_found": [{"point": "the reactants' complex", "molecules": "AsGaH₅O₃⁻ + H₂O", "free_energy_at_25_C_kJ_per_mol": {"ωB97M-V": -93.4, "PBE0-D3(BJ)": -98.0, "r²SCAN-D4": -101.5, "LC-ωPBE-D3(BJ)": -95.5, "CCSD(T)": -94.9, "ωB97M-V in C-PCM": -129.5}, "energy_without_thermal_terms_by_ωB97M-V_kJ_per_mol": -128.8, "centre": "Ga2", "centre's_charge": 1.07, "centre's_neighbours": [{"atoms": "Ga2–As5", "group": "AsH₂, which leaves", "length_ang": 2.456, "bond_order": 0.87, "charge": -0.23}, {"atoms": "Ga2–O1", "group": "OH", "length_ang": 1.903, "bond_order": 0.57, "charge": -0.92, "hydrogen_bonds_accepted": 1, "angle_from_the_leaving_atom": 112}, {"atoms": "Ga2–O3", "group": "OH", "length_ang": 1.889, "bond_order": 0.63, "charge": -0.96, "hydrogen_bonds_accepted": 0, "angle_from_the_leaving_atom": 117}, {"atoms": "Ga2–O6", "group": "OH", "length_ang": 1.882, "bond_order": 0.64, "charge": -0.97, "hydrogen_bonds_accepted": 0, "angle_from_the_leaving_atom": 115}], "imaginary_modes_counted_as_real_per_cm": ["52i"]}, {"point": "saddle 1", "what": "Between the two ends of its descents, Ga2–O4 forms and Ga2–As5 breaks.", "unstable_mode_per_cm": "102i", "that_mode_mostly_changes": ["Ga2–As5"], "free_energy_at_25_C_kJ_per_mol": {"ωB97M-V": 1.8, "PBE0-D3(BJ)": 0.5, "r²SCAN-D4": -6.5, "LC-ωPBE-D3(BJ)": 6.9, "CCSD(T)": 4.8, "ωB97M-V in C-PCM": -38.5}, "energy_without_thermal_terms_by_ωB97M-V_kJ_per_mol": -38.5, "centre": "Ga2", "centre's_charge": 1.27, "centre's_neighbours": [{"atoms": "Ga2–As5", "group": "AsH₂, which leaves", "length_ang": 3.315, "bond_order": 0.26, "charge": -0.6}, {"atoms": "Ga2–O1", "group": "OH", "length_ang": 1.849, "bond_order": 0.68, "charge": -0.95, "hydrogen_bonds_accepted": 0, "angle_from_the_leaving_atom": 82}, {"atoms": "Ga2–O3", "group": "OH", "length_ang": 1.864, "bond_order": 0.65, "charge": -0.96, "hydrogen_bonds_accepted": 0, "angle_from_the_leaving_atom": 169}, {"atoms": "Ga2–O4", "group": "OH₂", "length_ang": 2.046, "bond_order": 0.34, "charge": -0.69, "hydrogen_bonds_accepted": 0, "angle_from_the_leaving_atom": 72}, {"atoms": "Ga2–O6", "group": "OH", "length_ang": 1.85, "bond_order": 0.68, "charge": -0.95, "hydrogen_bonds_accepted": 0, "angle_from_the_leaving_atom": 81}]}, {"point": "intermediate 1", "what": "an intermediate with the bond broken, and no new group other than water on the metal", "molecules": "GaH₅O₄ + AsH₂⁻", "free_energy_at_25_C_kJ_per_mol": {"ωB97M-V": -16.8, "PBE0-D3(BJ)": -22.1, "r²SCAN-D4": -30.9, "LC-ωPBE-D3(BJ)": -17.1, "CCSD(T)": -16.1, "ωB97M-V in C-PCM": -59.2}, "energy_without_thermal_terms_by_ωB97M-V_kJ_per_mol": -51.7, "centre": "Ga2", "centre's_charge": 1.36, "centre's_neighbours": [{"atoms": "Ga2–As5", "group": "AsH₂, which leaves", "length_ang": 4.006, "bond_order": 0.04, "charge": -0.6}, {"atoms": "Ga2–O1", "group": "OH", "length_ang": 1.836, "bond_order": 0.71, "charge": -0.94, "hydrogen_bonds_accepted": 0, "angle_from_the_leaving_atom": 159}, {"atoms": "Ga2–O3", "group": "OH", "length_ang": 1.845, "bond_order": 0.68, "charge": -0.95, "hydrogen_bonds_accepted": 0, "angle_from_the_leaving_atom": 75}, {"atoms": "Ga2–O4", "group": "OH₂", "length_ang": 1.984, "bond_order": 0.4, "charge": -0.72, "hydrogen_bonds_accepted": 0, "angle_from_the_leaving_atom": 51}, {"atoms": "Ga2–O6", "group": "OH", "length_ang": 1.844, "bond_order": 0.68, "charge": -0.95, "hydrogen_bonds_accepted": 0, "angle_from_the_leaving_atom": 82}]}, {"point": "saddle 2", "what": "Between the two ends of its descents, H9 moves from O6 to As5.", "unstable_mode_per_cm": "935i", "that_mode_mostly_changes": ["As5–H9", "O6–H9"], "free_energy_at_25_C_kJ_per_mol": {"ωB97M-V": -19.2, "PBE0-D3(BJ)": -26.7, "r²SCAN-D4": -38.5, "LC-ωPBE-D3(BJ)": -21.2, "CCSD(T)": -18.5, "ωB97M-V in C-PCM": -61.3}, "energy_without_thermal_terms_by_ωB97M-V_kJ_per_mol": -45.7, "note": "By ωB97M-V, with the thermal terms, it lies under a neighbouring minimum, and so is no barrier from that side.", "centre": "Ga2", "centre's_charge": 1.36, "centre's_neighbours": [{"atoms": "Ga2–As5", "group": "AsH₂, which leaves", "length_ang": 3.964, "bond_order": 0.04, "charge": -0.48}, {"atoms": "Ga2–O1", "group": "OH", "length_ang": 1.842, "bond_order": 0.7, "charge": -0.94, "hydrogen_bonds_accepted": 0, "angle_from_the_leaving_atom": 160}, {"atoms": "Ga2–O3", "group": "OH", "length_ang": 1.848, "bond_order": 0.67, "charge": -0.95, "hydrogen_bonds_accepted": 0, "angle_from_the_leaving_atom": 79}, {"atoms": "Ga2–O4", "group": "OH", "length_ang": 1.853, "bond_order": 0.66, "charge": -0.96, "hydrogen_bonds_accepted": 0, "angle_from_the_leaving_atom": 81}, {"atoms": "Ga2–O6", "group": "OH₂", "length_ang": 1.953, "bond_order": 0.44, "charge": -0.77, "hydrogen_bonds_accepted": 0, "angle_from_the_leaving_atom": 50}], "other_changing_bonds": [{"atoms": "As5–H9", "length_ang": 1.908, "bond_order": 0.44}, {"atoms": "O6–H9", "length_ang": 1.176, "bond_order": 0.46}]}, {"point": "the products' complex", "molecules": "GaH₄O₄⁻ + AsH₃", "free_energy_at_25_C_kJ_per_mol": {"ωB97M-V": -93.8, "PBE0-D3(BJ)": -86.4, "r²SCAN-D4": -97.0, "LC-ωPBE-D3(BJ)": -95.1, "CCSD(T)": -95.4, "ωB97M-V in C-PCM": -118.9}, "energy_without_thermal_terms_by_ωB97M-V_kJ_per_mol": -117.1, "centre": "Ga2", "centre's_charge": 1.31, "centre's_neighbours": [{"atoms": "Ga2–As5", "group": "AsH₃, which leaves", "length_ang": 3.916, "bond_order": 0, "charge": 0.11}, {"atoms": "Ga2–O1", "group": "OH", "length_ang": 1.865, "bond_order": 0.65, "charge": -0.96, "hydrogen_bonds_accepted": 0}, {"atoms": "Ga2–O3", "group": "OH", "length_ang": 1.872, "bond_order": 0.63, "charge": -0.97, "hydrogen_bonds_accepted": 0}, {"atoms": "Ga2–O4", "group": "OH", "length_ang": 1.863, "bond_order": 0.64, "charge": -0.97, "hydrogen_bonds_accepted": 0}, {"atoms": "Ga2–O6", "group": "OH", "length_ang": 1.871, "bond_order": 0.63, "charge": -0.97, "hydrogen_bonds_accepted": 0}], "imaginary_modes_counted_as_real_per_cm": ["58i"]}], "barrier": {"at_25_C_kJ_per_mol": {"ωB97M-V": 95.1, "PBE0-D3(BJ)": 98.6, "r²SCAN-D4": 95.0, "LC-ωPBE-D3(BJ)": 102.4, "CCSD(T)": 99.7, "ωB97M-V in C-PCM": 91.0}, "range_over_the_methods_kJ_per_mol": 11.4, "that_range_as_percent_of_ωB97M-V's_barrier": 12, "by_ωB97M-V_it_runs": "from the reactants' complex to saddle 1", "its_parts_by_ωB97M-V_kJ_per_mol": {"energy_in_a_vacuum": 91.7, "the_continuum": -1.4, "zero_point_energy": 0.2, "thermal_enthalpy": -3.2, "minus_T_times_entropy": 7.9}, "the_same_rise_by_the_structures'_B3LYP-D4_kJ_per_mol": 115.4}, "rates": [{"celsius": 25, "barrier_by_ωB97M-V_kJ_per_mol": 95.1, "log10_of_the_rate_per_second_with_1_mol_per_L_of_etchant": {"ωB97M-V": -3.9, "PBE0-D3(BJ)": -4.5, "r²SCAN-D4": -3.8, "LC-ωPBE-D3(BJ)": -5.1, "CCSD(T)": -4.7, "ωB97M-V in C-PCM": -3.2}}, {"celsius": 80, "barrier_by_ωB97M-V_kJ_per_mol": 96.2, "log10_of_the_rate_per_second_with_1_mol_per_L_of_etchant": {"ωB97M-V": -1.4, "PBE0-D3(BJ)": -1.9, "r²SCAN-D4": -1.3, "LC-ωPBE-D3(BJ)": -2.4, "CCSD(T)": -2.0, "ωB97M-V in C-PCM": -0.8}}], "net_reaction": {"about": "That bond's reaction with the neutral reagent, between separate molecules in the continuum with no explicit water, each at 1 mol/L but for water, which is pure. Against eight measured equilibria, ωB97M-V's net reactions are 28 kJ/mol (109%) too favourable for the four in which HF replaces a borate's OH, and 6 (47%) off on average for the rest.", "smiles": "O + [OH][Ga]([OH])(<-[OH2])[AsH2] >> [AsH3] + [OH][Ga]([OH])([OH])<-[OH2]", "free_energy_at_25_C_kJ_per_mol": {"ωB97M-V": -3.9, "PBE0-D3(BJ)": 5.7, "r²SCAN-D4": -3.4, "LC-ωPBE-D3(BJ)": -3.9, "CCSD(T)": -2.5, "ωB97M-V in C-PCM": -4.3}, "energy_without_thermal_terms_by_ωB97M-V_kJ_per_mol": 14.1}, "other_saddles_or_held_points": {"about": "These are the structures' own B3LYP-D4 energies, with no thermal terms, above the reactants' complex. None is on the paths above.", "list": [{"between": ["the products' complex", "an intermediate with the bond whole, and no new group other than water on the metal"], "is_a_saddle": true, "energy_kJ_per_mol": 126.0, "changing_bonds_ang": ["Ga–As 2.54", "Ga–O 2.69"]}, {"between": ["the reactants' complex", "an intermediate with the bond whole, and no new group other than water on the metal"], "is_a_saddle": true, "energy_kJ_per_mol": 137.9, "changing_bonds_ang": ["As–H 1.57", "O–H 1.69"]}]}, "starts_in_the_search": 28913, "series": ["Ga(OH)₂(H₂O) bound to an element of group V, in which what changes is the group that leaves", "M(OH)₂(H₂O)–AsH₂, in which what changes is the element M", "Ga(OH)₂(H₂O)–AsH₂ with each etchant"], "structures_ang": {"the separate cluster": ["O 1.204 1.830 0.206", "Ga 0.105 0.478 -0.433", "O -0.895 -0.061 1.330", "O -1.271 1.436 -1.225", "As 0.986 -1.588 -1.354", "H 2.050 1.479 0.519", "H -0.441 -0.756 1.840", "H -1.039 0.674 1.952", "H -1.886 0.853 -1.692", "H 1.527 -2.030 0.004", "H -0.340 -2.316 -1.146"], "the reactants' complex": ["O 1.676 0.368 0.419", "Ga -0.074 -0.317 0.720", "O 0.152 -2.032 1.480", "O 1.278 2.296 -1.435", "As -1.481 -0.171 -1.288", "O -0.590 0.818 2.130", "H 2.247 -0.316 0.037", "H -0.077 -2.717 0.835", "H 1.462 1.589 -0.757", "H 0.385 2.084 -1.749", "H -0.821 -1.378 -1.953", "H -2.609 -1.018 -0.700", "H -1.549 0.795 2.259"], "saddle 1": ["O 0.261 -1.767 -1.004", "Ga -0.829 -0.384 -0.441", "O -2.419 -1.306 -0.126", "O -0.441 0.148 1.495", "As 2.055 1.249 -0.389", "O -1.315 1.123 -1.398", "H 1.174 -1.438 -1.019", "H -3.156 -0.695 0.012", "H 0.475 0.518 1.426", "H -0.402 -0.599 2.120", "H 2.236 1.526 1.113", "H 2.879 -0.042 -0.291", "H -0.517 1.668 -1.496"], "intermediate 1": ["O 0.035 1.977 -2.207", "Ga 0.215 0.918 -0.718", "O 1.853 0.080 -0.579", "O -1.016 -0.628 -0.891", "As -0.411 -2.112 1.827", "O -0.389 1.907 0.717", "H 0.460 1.583 -2.984", "H 1.792 -0.625 0.087", "H -1.958 -0.382 -0.933", "H -0.894 -1.204 0.002", "H -0.366 -0.780 2.588", "H 1.104 -2.082 1.582", "H -0.424 1.349 1.509"], "saddle 2": ["O 1.194 2.534 0.991", "Ga 0.652 0.845 0.496", "O 2.006 0.095 -0.513", "O 0.039 -0.128 1.949", "As -1.300 -2.013 -1.436", "O -0.833 0.956 -0.769", "H 0.663 2.878 1.724", "H 1.670 -0.695 -0.965", "H -1.081 -0.154 -1.068", "H -0.387 -0.941 1.633", "H -1.167 -2.434 0.032", "H 0.191 -2.260 -1.699", "H -1.645 1.318 -0.374"], "the products' complex": ["O -3.039 1.101 -0.555", "Ga -1.302 0.470 -0.312", "O -0.980 -1.153 -1.186", "O -0.255 1.782 -1.120", "As 2.538 -0.130 0.167", "O -1.017 0.289 1.529", "H -3.694 0.452 -0.261", "H -1.231 -1.902 -0.625", "H -0.118 -0.029 1.702", "H 0.682 1.578 -0.969", "H 2.091 -0.540 1.566", "H 2.315 -1.524 -0.405", "H 4.010 -0.394 0.471"]}, "run_times": ["search by a learned potential (OrbMol-v2) plus a model of solvation, 7 runs (11 to 13 atoms): 94 to 999 s each on 16 vCPUs (AMD EPYC, Intel Xeon).", "convergence of saddles, with the descents to their ends, by B3LYP-D4 in C-PCM water, in PySCF, 11 runs (13 atoms): 385 to 911 s each on 4 vCPUs (AMD EPYC).", "relaxation of the lowest candidates by B3LYP-D4 in C-PCM water, in PySCF, 11 runs (2 to 13 atoms): 13 to 345 s each on 4 vCPUs (AMD EPYC, Intel Xeon).", "vibrations by B3LYP-D4 in C-PCM water, in PySCF, 6 runs (13 atoms): 110 to 229 s each on 16 vCPUs (AMD EPYC, Intel Xeon).", "def2-TZVPD single points in PySCF, in four functionals in SMD water, and in ωB97M-V also in C-PCM and a vacuum, 16 runs (2 to 13 atoms): 11 to 281 s each on 4 vCPUs (AMD EPYC, Intel Xeon).", "relaxed scan of a bond by B3LYP-D4 in C-PCM water, in PySCF (13 atoms): 347 s on 4 vCPUs (AMD EPYC).", "vibrations by B3LYP-D4 in C-PCM water, in PySCF, 5 runs (2 to 11 atoms): 4 to 272 s each on 4 vCPUs (AMD EPYC).", "search by a learned potential (OrbMol-v2) plus a model of solvation, 4 runs (2 to 10 atoms): 10 to 220 s each on 4 vCPUs (AMD EPYC)."]}